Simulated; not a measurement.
{"formula": "KCu4AsS4", "space_group": "P2_1", "property": "the gap in a hybrid whose share of exact exchange follows the crystal's screening", "method": {"name": "a dielectric-dependent hybrid, starting from the crystal as relaxed in r²SCAN", "program": "dft", "run_in": "DD-r²SCANH with spin–orbit coupling", "in_general": "DD-r²SCANH is r²SCAN with a share 1/ε∞ of exact exchange at every range. Elements beyond Ni bring spin–orbit coupling, except beside some lanthanides. Zero-point motion, narrowing wide gaps by up to 1 eV, is omitted. Allowing for both, over 39 solids (Riemelmoser et al., 2026, Nat. Commun. 17, 8323) its mean error was 0.1 eV for gaps under 4.5 eV and 0.4 above. HSE06 rivals it only below 2 eV. The DFT code gives the permittivity and the levels, and our own scripts find the band edges among them.", "caveats": ["This hybrid has no fitted number, but its authors chose r²SCAN as its base by agreement with measured band gaps, and this crystal may have been among those compared."]}, "notes": ["The DFT code calculated the crystal as relaxed in r²SCAN, with no atom moved, in the dielectric-dependent hybrid DD-r²SCANH, which here is r²SCAN with 13.2% exact exchange at every range."], "values": {"band_gap_by_DD-r²SCANH_in_eV": 2.26, "excess_of_the_least_direct_gap_over_the_band_gap_by_DD-r²SCANH_in_eV": 0.02, "electronic_permittivity_by_r²SCAN": 7.55}, "structure": {"cell": {"a": 6.498, "b": 6.388, "c": 9.571, "beta": 102.97}, "sites": [["K", "2a", 0.1749, 0, 0.1363], ["Cu", "2a", 0.1347, 0.4907, 0.3889], ["Cu", "2a", 0.2065, 0.143, 0.5462], ["Cu", "2a", 0.4242, 0.1156, 0.8739], ["Cu", "2a", 0.48, 0.8543, 0.514], ["As", "2a", 0.3014, 0.6392, 0.7474], ["S", "2a", 0.0375, 0.4421, 0.6017], ["S", "2a", 0.1138, 0.9059, 0.8082], ["S", "2a", 0.3438, 0.4379, 0.9481], ["S", "2a", 0.4391, 0.622, 0.341]], "relaxed_in": "r²SCAN", "starting_structure": "a measured one from the Crystallography Open Database"}, "notes_on_the_results": {"notes": ["That share is the inverse of the electronic permittivity, which by perturbation theory in r²SCAN is 7.55, the mean of the principal values 6.56, 8.03 and 8.07.", "Band gap in DD-r²SCANH, with spin–orbit coupling: 2.26 eV, indirect, from a point near k = (0.12, 0, −0.08) to the zone-boundary point k = (0, 0, 0.5). The least direct gap is 2.28 eV, at a point near k = (0.2, 0, −0.17). Without the coupling the band gap is 2.29 eV. The change that the coupling makes was found on a coarser k-mesh. Here k is in the reciprocal axes of the conventional cell."]}, "run_times": {"this_calculation": ["r²SCAN DFPT permittivity and Born charges with their ground state (20 atoms, 60 k-points, further k-points of its own for the field's response): 54 s on 16 vCPUs (AMD EPYC).", "r²SCAN-based global hybrid single point with band energies (20 atoms, 48 k-points, bands at 7 k-points): 3.2 min on 32 vCPUs (AMD EPYC).", "r²SCAN-based global hybrid single point with band energies (20 atoms, 12 k-points, bands at 9 k-points): 3.7 min on 16 vCPUs (Intel Xeon).", "r²SCAN+SOC single point with band energies (20 atoms, 18 k-points, with a search for the band edges over many further k-points): 33 s on 16 vCPUs (Intel Xeon).", "r²SCAN-based global hybrid+SOC single point with band energies (20 atoms, 12 k-points, bands at 4 k-points): 4.5 min on 32 vCPUs (AMD EPYC).", "Together these used 5.5 vCPU-hours."]}}